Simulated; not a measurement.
{"material": "amorphous Si₆₂B₂₇Ca₁₁ oxynitride with 19% N", "nominal_atomic_percent": {"B": 10.37, "Ca": 4.23, "N": 11.7, "O": 49.88, "Si": 23.82}, "how_its_cells_were_made": "The learned potential PET-MAD-S 1.6 cooled 6 melts of about 99 atoms (starting temperature 4000 to 4300 K) at 110 to 120 K/ps, with its pressure corrected to DFT's, to 45% of their starting temperature, and then to 300 K in a few ps. VASP, in r²SCAN+rVV10 without spin, then relaxed each glass's atoms and volume at 0 K. Springs kept the hot anions from pairing. So fast a quench leaves more disorder than a real glass has, and the composition may really crystallise or unmix.", "caution": "Some of these results are doubtful; see the notes after them.", "cell": "Number 2 of 6. One cell's values scatter about the glass's.", "atoms_in_the_cell": {"B": 11, "Ca": 4, "N": 11, "O": 50, "Si": 23}, "structure": {"method": "A learned potential's quench, last relaxed in r²SCAN+rVV10 by our DFT code.", "cubic_cell_side_angstrom": 11.082, "positions_angstrom": {"B": [[5.33, 9.14, 6.7], [0.68, 7.6, 0.45], [5.64, 9.79, 11.04], [6.02, 5.95, 7.22], [9.85, 6.28, 10.46], [3.9, 6.48, 6.22], [10.77, 2.83, 0.95], [2.23, 5.92, 4.64], [2.98, 0.73, 8.71], [0.78, 10.1, 0.31], [8.29, 9.81, 2.2]], "Ca": [[3.21, 7.68, 10.52], [10.69, 8.71, 9.12], [8.77, 5.35, 7.53], [7.42, 7.65, 9.79]], "N": [[2.33, 5.18, 3.41], [0.6, 3.79, 1.62], [0.08, 3.51, 4.36], [3.27, 6.92, 5.07], [1.33, 8.82, 0.29], [5.79, 2.91, 6.94], [4.62, 6.13, 7.22], [2.72, 2.72, 3.56], [5.5, 8.43, 0.34], [6.76, 2.25, 1.51], [2.29, 1.63, 9.61]], "O": [[6.37, 4.53, 0.22], [4.84, 7.91, 2.97], [4.57, 1.13, 4.88], [2.01, 8.11, 8.65], [8.52, 2.77, 7.43], [9.52, 9.69, 2.76], [10.83, 0.97, 3.41], [4.16, 9.15, 7.39], [8.13, 4.49, 2.21], [4.18, 1.08, 8.13], [8.42, 9.57, 9.01], [6.68, 5.24, 6.11], [2.01, 0.56, 5.13], [6.4, 0.38, 3.32], [1.31, 5.6, 5.6], [3.83, 3.61, 8.69], [8.7, 2.35, 3.69], [0.12, 2.32, 10.86], [8.04, 10.93, 1.42], [4.52, 4.45, 4.82], [7.14, 0.94, 5.82], [3.22, 9.51, 4.18], [1.5, 6.44, 0.65], [10.9, 3.79, 7.04], [10.43, 7.44, 0.13], [3.08, 2.64, 6.33], [10.1, 1.53, 5.85], [5.37, 8.63, 5.42], [0.51, 10.8, 1.45], [2.34, 10.67, 8.39], [5.49, 10.89, 0.83], [6.64, 6.51, 1.85], [10.7, 5.09, 10.55], [9.59, 6.74, 9.13], [1.66, 9.3, 6.32], [8.49, 6.05, 0.02], [6.48, 9.61, 7.24], [0.39, 10.79, 10.21], [9.73, 5.61, 5.62], [9.51, 2.49, 1.28], [4.73, 4.1, 2.19], [7.31, 8.9, 2.42], [2.26, 4.29, 10.61], [0.65, 9.68, 3.94], [6.86, 6.35, 8.17], [6.42, 2.94, 4.38], [10.79, 1.49, 8.42], [7.15, 0.85, 8.42], [4.38, 2.71, 0.02], [5.92, 10.05, 9.72]], "Si": [[4.21, 2.59, 7.51], [6.6, 0.56, 1.71], [7.47, 5.41, 1.06], [7.07, 10.31, 8.59], [1.3, 3.74, 3.19], [10.89, 10.54, 2.87], [0.97, 4.9, 0.32], [6.15, 1.33, 4.59], [3.16, 3.07, 10.06], [1.88, 10.04, 4.9], [8.25, 2.89, 2.22], [11.0, 4.71, 5.62], [7.15, 1.86, 7.18], [4.18, 8.24, 4.38], [10.13, 2.37, 7.23], [2.57, 9.22, 7.67], [5.89, 3.96, 5.54], [0.61, 1.27, 9.77], [3.73, 4.14, 3.44], [5.53, 3.36, 0.97], [3.06, 1.76, 4.93], [10.18, 2.1, 4.33], [6.05, 8.01, 1.89]]}}, "density": {"method": "The volume that VASP's r²SCAN+rVV10 gave after the learned potential's quench.", "known_error": "It was 4% from the measured density (root mean square) in 45 oxide glasses and dense films.", "g_per_cm3": 2.29}, "thermal_conductivity": {"method": "Calculated by the harmonic theory of Allen and Feldman, in r²SCAN+rVV10 without spin, by our plane-wave PAW DFT code. That relaxed the cell's atoms again at its volume, to 0.003 eV/Å, and found its force constants by perturbation theory, at 500 eV and Γ. They were interpolated to 4×4×4 wavevectors, with the long-ranged forces of the Born charges. A mode's diffusivity sums its couplings to the others by the heat flux, and we gave that sum's delta function a Gaussian's standard deviation of 1.7 meV, which is four spacings of the lower half of the modes. The modes have Bose–Einstein statistics, and the structure is frozen at every temperature. Anharmonicity, the long free paths of sound waves, any electrons' heat and a film's interfaces are left out.", "known_error": "It usually reads low, and it failed its check on films. For about 55 bulk oxide glasses at room temperature, it gave a median 0.8 of the measured value, and 0.65 to 1.1 for eight in ten. About a quarter of those were measured as diffusivities, which we multiplied by our own heat capacities. For 19 oxide and nitride films the median was 0.8 too, but that range was 0.5 to 1.6, and it predicted the changes between one laboratory's films no better than assuming none. In–Zn and In–Ga–Zn oxides read 0.45 to 0.75, and no oxide of Hf or Zr could be checked. Other temperatures are nearly unchecked, and the cold values can be much lower still, as Si₃N₄'s was at 100 K.", "at_300_k_w_per_m_k": 0.81, "along_x_y_and_z_at_300_k_w_per_m_k": [0.867, 0.764, 0.799], "by_temperature_w_per_m_k": {"100 K": 0.402, "150 K": 0.556, "200 K": 0.666, "250 K": 0.747, "300 K": 0.81, "400 K": 0.899, "500 K": 0.956, "600 K": 0.994}}, "dielectric_response": {"method": "Perturbation theory in r²SCAN+rVV10 by our DFT code, on a shifted 2×2×2 mesh, with the ions' part from the harmonic modes at Γ. One soft mode can dominate that part in a cell.", "known_error": "These weren't themselves checked against measurements. In 356 oxide cells both constants were a median 2% above those of a method in VASP, whose static constant erred by about 25% against measured oxides. That one was 1.6 to 1.8 times too high for five of nine films with much La or Zr, and only 0.4 to 0.6 of the four highest measured constants, those of Nb₂O₅, SrTa₂O₆, LaLuO₃ and a bismuth borate.", "electronic_dielectric_constant": 2.44, "static_dielectric_constant": 4.93, "mean_born_charges_e": {"B": 2.12, "Ca": 2.29, "N": -1.96, "O": -1.69, "Si": 3.19}}, "notes_on_the_results": {"caution": ["In this cell, as last relaxed in r²SCAN+rVV10 by our DFT code, boron has only two neighbours within 2 Å at 1 of 11 sites. The learned potential's fast quench often leaves such atoms, which a real glass needn't have. In r²SCAN+rVV10, cells with them typically have a harmonic mode at 1,800 to 2,100 cm⁻¹, which cells without them lack."]}, "run_times": ["r²SCAN+rVV10 relaxation, perturbation theory with a field and Allen–Feldman sums in our DFT code (99 atoms): 415 s on 16 vCPUs (AMD EPYC)."]}